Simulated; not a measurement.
{"formula": "CsY(BH4)4", "space_group": "I4_1/a", "property": "orbital make-up of the electronic states", "method": {"name": "r²SCAN, with Löwdin's projections of the states", "program": "our DFT code", "known_error": "In our tests on 61 crystals, our DFT code and VASP agreed within 0.05 eV on a centre and 1 point on a share nine times in ten, but another choice of orbitals often changes a share by 10 to 60% of itself, and typically moves a centre by 0.1 eV, or by 0.3 for an early metal's d and 0.7 for a metal's p."}, "notes": ["Our DFT code projects the states on free atoms' orbitals, made orthogonal by Löwdin's method, and our own script averages over energy, so counts and shares are approximate.", "A shell's centre is the mean energy of the middle 80% of its filled states, over all its element's atoms, and its marks are the means around their 10% and 90% points. Its count includes its share of the bonds, so a formally empty shell has one too.", "Energies are from the valence-band top, and states are counted down to −12 eV, or −17 for Cs 5p, Y 4d and B 2p. A shell may have gaps between its marks, so its centre is a mean and needn't be a level. Weight in a distant band can pull a mark far out, and the centre too.", "The shares of the highest filled and the lowest empty state are means over any states that are degenerate with them. Those within 0.3 eV can differ, since a flatter band nearby can outweigh that state.", "The rest of the states lies in shells that aren't named, such as most elements' outer s, or in no orbital, as between the atoms. Most metals' empty p shells aren't projected on, so their neighbours' counts and shares take in part of that weight.", "The empty d shell of Cs isn't projected on, so the other atoms' shares take in part of that weight.", "The d shell of Y is wide enough to take in part of the neighbours' states, so its weight in the filled states can be too high.", "These states are calculated without spin–orbit coupling, which would split Cs 5p.", "The remaining notes are on the crystal's structure and ground state.", "The gap in r²SCAN is typically 20 to 30% too narrow, by our tests."], "structure": {"origin_choice": 2, "cell": {"a": 7.576, "c": 18.629}, "sites": [["Cs", "4a", 0, 0.25, 0.125], ["Y", "4b", 0, 0.25, 0.625], ["B", "16f", 0.1124, -0.0022, 0.6962], ["H", "16f", 0.0435, 0.4712, 0.7099], ["H", "16f", 0.1203, 0.4681, 0.369], ["H", "16f", 0.1271, 0.0801, 0.9805], ["H", "16f", 0.1151, 0.446, 0.543]], "relaxed_in": "r²SCAN", "starting_structure": "a calculated one from the Materials Project"}, "values": {"filled_shells": {"Cs 5p": {"electrons_per_atom": 6.0, "centre_eV": -5.46, "lower_mark_eV": -6.0, "upper_mark_eV": -5.3}, "Y 4d": {"electrons_per_atom": 1.6, "centre_eV": -1.81, "lower_mark_eV": -6.0, "upper_mark_eV": -0.7}, "B 2p": {"electrons_per_atom": 2.7, "centre_eV": -0.81, "lower_mark_eV": -1.6, "upper_mark_eV": -0.1}, "H 1s": {"electrons_per_atom": 1.0, "centre_eV": -1.98, "lower_mark_eV": -6.3, "upper_mark_eV": -0.2}}, "shares_within_0.3_eV_of_the_valence_band_top_percent": {"H 1s": 51, "B 2p": 47, "Y 4d": 1, "the rest": 2}, "shares_within_0.3_eV_of_the_conduction_band_bottom_percent": {"Y 4d": 58, "B 2p": 17, "H 1s": 13, "the rest": 11}, "shares_of_the_highest_filled_state_percent": {"H 1s": 52, "B 2p": 47, "the rest": 1}, "shares_of_the_lowest_empty_state_percent": {"Y 4d": 52, "B 2p": 21, "H 1s": 17, "the rest": 10}}, "ground_state": {"method": "r²SCAN", "program": "our DFT code", "energy_above_hull_meV_per_atom": 0, "magnetic_order": "none"}, "notes_on_the_results": {"notes": ["The highest energy at which Cs 5p holds most of the states is −5.25 eV, and the next band begins 3.50 eV above that."]}, "run_times": {"this_property": ["Our DFT code, r²SCAN single point with density of states (44 atoms, 4×4×4 k-mesh, 8×8×8 k-mesh for the density of states): 30 s on 16 vCPUs (AMD EPYC)."]}}